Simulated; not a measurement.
{"formula": "FePCl8", "space_group": "Pbcm", "property": "electric field gradients and quadrupole couplings", "method": {"name": "r²SCAN+U+rVV10 (U = 2.5 eV on Fe)", "program": "dft", "known_error": "In our tests on 74 crystals, none a known magnet or with a U, 83 quadrupole couplings lay typically 10% from the measured ones, but small ones can be far off, and in four salts with nearly degenerate d orbitals Fe's Mössbauer splittings were mostly 1.6 to 3 times too large."}, "notes": ["The gradients are for atoms at rest. Vzz is the tensor's principal value of largest size. A coupling is the size of eQVzz/h, for the isotope's tabulated quadrupole moment Q (Stone, IAEA, INDC(NDS)-0833, 2021). A site's number counts its element's sites in the structure's order.", "The gradients are those of the magnetic state, whose order, uneven filling of the orbitals or slight distortion can give a site a gradient or an asymmetry that the structure's symmetry forbids. Where it makes a site's atoms differ, the largest is given. An NQR line leaves out the hyperfine field of that order, which would split it.", "The remaining notes are on the crystal's structure and ground state.", "In our tests on five chlorides and bromides, the gap in r²SCAN with a U was up to 1.5 eV too narrow.", "r²SCAN+U+rVV10 can choose the wrong magnetic order, or give one to a crystal that really has none."], "values": {"sites": {"Fe": {"Vzz_1e21_V_per_m2": -1.15, "asymmetry": 0.78}, "P": {"Vzz_1e21_V_per_m2": 0.21, "asymmetry": 0.26}, "Cl1": {"Vzz_1e21_V_per_m2": 8.94, "asymmetry": 0.07, "Vzz_axis": "towards a neighbouring Fe", "isotope": "35Cl", "quadrupole_coupling_size_MHz": 17.7, "highest_NQR_line_MHz": 8.83}, "Cl2": {"Vzz_1e21_V_per_m2": 9.73, "asymmetry": 0.05, "Vzz_axis": "towards a neighbouring Fe", "isotope": "35Cl", "quadrupole_coupling_size_MHz": 19.2, "highest_NQR_line_MHz": 9.61}, "Cl3": {"Vzz_1e21_V_per_m2": 9.92, "asymmetry": 0.03, "Vzz_axis": "towards a neighbouring Fe", "isotope": "35Cl", "quadrupole_coupling_size_MHz": 19.6, "highest_NQR_line_MHz": 9.8}, "Cl4": {"Vzz_1e21_V_per_m2": 32.4, "asymmetry": 0.03, "Vzz_axis": "towards a neighbouring P", "isotope": "35Cl", "quadrupole_coupling_size_MHz": 64.0, "highest_NQR_line_MHz": 32.0}, "Cl5": {"Vzz_1e21_V_per_m2": 32.4, "asymmetry": 0.03, "Vzz_axis": "towards a neighbouring P", "isotope": "35Cl", "quadrupole_coupling_size_MHz": 64.1, "highest_NQR_line_MHz": 32.0}}}, "structure": {"cell": {"a": 5.981, "b": 13.582, "c": 13.644}, "sites": [["Fe", "4d", 0.2479, 0.0247, 0.25], ["P", "4c", 0.5453, 0.25, 0], ["Cl", "4d", 0.183, 0.1862, 0.25], ["Cl", "4d", 0.3885, 0.501, 0.25], ["Cl", "8e", 0.114, 0.5405, 0.6142], ["Cl", "8e", 0.2631, 0.7018, 0.1053], ["Cl", "8e", 0.3537, 0.144, 0.5467]], "relaxed_in": "r²SCAN+U+rVV10 (U = 2.5 eV on Fe)", "starting_structure": "a calculated one from the Materials Project"}, "ground_state": {"method": "r²SCAN+U+rVV10", "program": "dft", "energy_above_hull_meV_per_atom": 0, "magnetic_order": "antiferromagnetic"}, "notes_on_the_results": {"notes": ["By Löwdin's projections, Cl3's p orbital along the axis of Vzz holds 1.76 electrons, and the two across it 1.92 each on average; Cl4's p orbital along the axis of Vzz holds 1.34 electrons, and the two across it 1.88 each on average; Cl5's p orbital along the axis of Vzz holds 1.33 electrons, and the two across it 1.88 each on average. These counts move charge from anions to cations, so they compare only between sites with like neighbours, and to about 0.03 electron. In our tests such counts followed large changes of a gradient, but not always those of about 10%."]}, "run_times": {"this_property": ["r²SCAN+U+rVV10 single point with electric field gradients (40 atoms, 32 k-points, spin-polarised): 96 s on 16 vCPUs (AMD EPYC).", "r²SCAN+U+rVV10 single point (40 atoms, 32 k-points, spin-polarised): 80 s on 16 vCPUs (AMD EPYC).", "Together these used 47 vCPU-minutes."]}}